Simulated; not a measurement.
{"formula": "TaC", "space_group": "Fm-3m", "property": "relaxed structure and ground state", "method": {"name": "revPBE", "program": "dft", "in_general": "The crystal is relaxed with density functional theory in a plane-wave PAW code, using revPBE, a GGA functional, with spin. DFT starts from a learned potential's guess (PET-MAD or PET-OMat) where that lies near the starting structure, and from the starting structure too where the guess goes far. A few collinear magnetic orders are tried wherever a moment survives, and the relaxation keeps the starting symmetry unless such an order lowers it. All this is at 0 K, for perfectly ordered crystals, without zero-point energy, spin–orbit coupling, a Hubbard U or long-range dispersion forces."}, "structure": {"cell": {"a": 4.49}, "sites": [["Ta", "4a", 0, 0, 0], ["C", "4b", 0.5, 0.5, 0.5]], "relaxed_in": "revPBE", "starting_structure": "a measured one from the Crystallography Open Database", "before_relaxation": {"space_group": "Fm-3m", "cell": {"a": 4.454}, "sites": [["Ta", "4a", 0, 0, 0], ["C", "4b", 0.5, 0.5, 0.5]]}}, "values": {"volume_Å3_per_atom": 11.31, "density_g_per_cm3": 14.16, "formation_energy_eV_per_atom": -0.563, "band_gap_eV": 0.0, "magnetic_order": "none"}, "measured": ["Measured at an unlisted temperature: a = 4.454 Å (Wyckoff, Crystal Structures, volume 1, 1963; COD 9008731). The relaxed volume is 2.4% larger."], "notes_on_the_results": {"notes": ["Relaxed TaC: space group Fm-3m, 2 atoms in the primitive cell, 11.31 Å³ per atom, 14.16 g/cm³", "Neighbours: Ta has 6 C at 2.24 Å and 12 Ta at 3.17 Å [TaC₆ octahedron]. C has 6 Ta at 2.24 Å.", "Formation energy: −0.563 eV per atom, from bcc Ta (space group Im-3m) and graphite (space group P6_3/mmc).", "Magnetism: no moments. No lower state came from starting with parallel spins.", "Band gap (revPBE): none, so it is a metal. The density of states at the Fermi level, averaged over about 0.1 eV, is 0.32 per eV per atom."]}, "run_times": {"this_calculation": ["revPBE single point, 4 runs (2 atoms): from 1 s (7×7×7 k-mesh, spin-polarised) to 2 s (13×13×13 k-mesh, spin-polarised, light settings) on 4 vCPUs (AMD EPYC), summing to 5 s.", "revPBE relaxation, 2 runs (2 atoms): 4 s (16×16×16 k-mesh, 5 steps) and 5 s (21×21×21 k-mesh, 4 steps) on 4 vCPUs (AMD EPYC).", "revPBE single point with band energies (2 atoms, 12×12×12 k-mesh, bands at 298 k-points): 2 s on 4 vCPUs (AMD EPYC).", "Together these used 64 vCPU-seconds."]}}